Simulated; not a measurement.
{"formula": "CrPd6Sn", "space_group": "P4/mmm", "property": "magnetocrystalline anisotropy and orbital moments", "method": {"name": "r²SCAN with spin–orbit coupling, in the projected form, by second variation, summed by tetrahedra", "program": "dft", "known_error": "On 20 ferromagnetic metals in our tests, given their measured structures and orders, it had the measured easy direction for 16 and the anisotropy constant within a factor of two for 10, but another order can reverse its sign. r²SCAN has no unique form for spins that can tilt. On 60 random magnets with small cells, in the DFT code but with smearing, older PAW data and coarser k-meshes, the spin–orbit part in its multicollinear form, which we trust less, differed from the projected form's by a median of 21%, and had the other sign for 6. In the projected form, second variation came within 10% of self-consistent runs for 56 of the 58 of those that had both."}, "notes": ["In the calculated order, spins are opposed in all of the Cr–Cr pairs at 3.97 Å and in none at 5.61 Å. The real crystal's pattern can be another.", "The anisotropy is for 0 K, and includes the dipolar energy. We haven't tested the orbital moments against measurements.", "The remaining notes are on the crystal's structure and ground state.", "r²SCAN puts the magnetic metals Cr, Fe and Co too low in energy beside many of their compounds, so one that has been made can seem unstable, most of all where that element is among its competing phases.", "r²SCAN can give a metal moments that are too large, or that the real one lacks, and can choose the wrong order."], "structure": {"cell": {"a": 3.968, "c": 7.826}, "sites": [["Cr", "1a", 0, 0, 0], ["Pd", "1c", 0.5, 0.5, 0], ["Pd", "1d", 0.5, 0.5, 0.5], ["Pd", "4i", 0, 0.5, 0.2442], ["Sn", "1b", 0, 0, 0.5]], "relaxed_in": "r²SCAN", "starting_structure": "a calculated one from the Alexandria database"}, "values": {"anisotropy_constant_MJ_per_m3": 0.3, "anisotropy_energy_meV_per_magnetic_atom": 0.23, "easy_axis": "c", "direction_is_clear_of_the_k_point_error": true, "orbital_moments_μB": {"spins along c": {"Cr": 0.014}, "spins along a": {"Cr": 0.012}}}, "ground_state": {"method": "r²SCAN", "program": "dft", "energy_above_hull_meV_per_atom": 21, "magnetic_order": "antiferromagnetic"}, "notes_on_the_results": {"notes": ["Spin–orbit coupling is added to the collinear state by second variation. In r²SCAN the spin moments within atomic spheres are Cr ±3.39 μB.", "The easy axis is c. Spins at right angles to it, along a, cost 0.229 meV per magnetic atom more, so K = 0.298 MJ/m³, to within about 0.030 from the k-points and how they are summed.", "In meV per magnetic atom, the energy along a less that along c is made of +0.207 from spin–orbit coupling in second variation with smearing, +0.001 from removing the smearing and +0.021 from the dipolar fields between the atoms (without a sample's shape). Half the change in each element's spin–orbit energy is Cr −0.031, Pd +0.160, Sn +0.092. That splits what two elements cause together equally between them, and would add up to the first part if second order were exact.", "Orbital moments are means over a site's atoms, projected on orthogonalised (Löwdin) atomic orbitals, in second variation, and positive where parallel to the atom's spin.", "The dipolar part is summed over the spin density of the run without spin–orbit coupling. It leaves out each atom's field on itself, taking an atom to be all the points that lie nearest to it.", "In its projected form, r²SCAN sees the spin density only along the direction that is being tested, so a tilt of the spins away from that direction has no exchange field.", "The finest k-mesh has 1,960 points. The directions' energies are summed on it by tetrahedra, which have no smearing but converge more slowly with the k-mesh. The density, the spin and orbital moments and the elements' shares have a Gaussian smearing of 0.1 eV. The PAW data and the cutoff, of 528 eV, are the defaults of the DFT code."]}, "run_times": {"this_property": ["r²SCAN single point (16 atoms, 245 k-points, spin-polarised): 26 s on 8 vCPUs (Intel Xeon).", "NumPy and SciPy, dipolar sum over the spin density: 8 s on 8 vCPUs (Intel Xeon).", "r²SCAN single point with force-theorem magnetic anisotropy, continued from the converged state (16 atoms, 245 k-points, 1,960-point k-mesh for the non-self-consistent bands, spin-polarised): 5.6 min on 8 vCPUs (Intel Xeon).", "Together these used 50 vCPU-minutes."]}}